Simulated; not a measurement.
{"formula": "C10H12BrNO2", "space_group": "P2_1", "property": "relaxed structure and formation energy", "method": {"name": "r²SCAN+rVV10", "program": "dft", "known_error": "On molecular and organic crystals with hydrogen in our tests, none with a Hubbard U, it put 14 formation energies 0.1 eV per atom below their measured enthalpies, and made volumes 5% too small, on average. Its competing phases and elements may have used any of our builds. Put on one zero, their energies agreed within 0.13 meV per atom in nine of ten, but about one magnetic run in fifty ended in another state."}, "notes": ["The hull is built from a list of measured and predicted phases of these elements, in the same method. Most of those were relaxed by a learned potential and then loosely by DFT, which in a few left the potential's cell as it was.", "The formation energy leaves out zero-point energy, which matters with so much hydrogen, and in our tests those of compounds rich in N–H bonds lay 0.06 to 0.19 eV per atom below their measured enthalpies.", "The cohesive energy is relative to free atoms, and not to free molecules.", "An organic compound can lie far above the hull and still keep, since its bonds change only over high barriers.", "The groups are judged by their atoms' distances, and leave out bonds to metals.", "A label such as C1 counts that element's sites, in the structure's order.", "The formation energy is relative to graphite, H₂ molecules, O₂ molecules, N₂ molecules and solid Br₂.", "Our list of phases has no other structure of this formula, so none was compared.", "In a crystal of molecules, the gap in r²SCAN+rVV10 was typically 35 to 45% narrower than by G₀W₀ in our tests."], "structure": {"cell": {"a": 4.716, "b": 9.197, "c": 11.538, "beta": 96.3}, "sites": [["C", "2a", 0.0117, -0.0102, 0.48], ["C", "2a", 0.0731, 0.0809, 0.3899], ["C", "2a", 0.1707, 0, 0.5881], ["C", "2a", 0.1598, 0.7164, 0.1317], ["C", "2a", 0.292, 0.1815, 0.4065], ["C", "2a", 0.2829, 0.729, 0.2577], ["C", "2a", 0.3347, 0.3257, 0.0863], ["C", "2a", 0.3903, 0.1023, 0.6065], ["C", "2a", 0.4513, 0.1924, 0.5151], ["C", "2a", 0.4511, 0.8413, 1.0002], ["H", "2a", 0.0182, 0.8091, 0.1136], ["H", "2a", 0.0338, 0.617, 0.1181], ["H", "2a", 0.1608, 0.4122, 0.5337], ["H", "2a", 0.1238, 0.9304, 0.6596], ["H", "2a", 0.1084, 0.7288, 0.3131], ["H", "2a", 0.1452, 0.3897, 0.0569], ["H", "2a", 0.2726, 0.2133, 0.0991], ["H", "2a", 0.3404, 0.2519, 0.3361], ["H", "2a", 0.4055, 0.8298, 0.2726], ["H", "2a", 0.3786, 0.7716, 0.4732], ["H", "2a", 0.4271, 0.3729, 0.1687], ["H", "2a", 0.4678, 0.6228, 0.0298], ["O", "2a", 0.3517, 0.9623, 0.0222], ["O", "2a", 0.4668, 0.6069, 0.2851], ["N", "2a", 0.3727, 0.7184, 0.0503], ["Br", "2a", 0.1527, 0.5679, 0.7568]], "relaxed_in": "r²SCAN+rVV10", "before_relaxation": {"source": "a measured one from the Crystallography Open Database", "space_group": "P2_1", "cell": {"a": 4.996, "b": 9.34, "c": 11.7, "beta": 95.88}, "sites": [["C", "2a", 0.0337, 0, 0.4898], ["C", "2a", 0.0862, 0.0863, 0.4012], ["C", "2a", 0.1835, 0.0113, 0.5949], ["C", "2a", 0.185, 0.7217, 0.1324], ["C", "2a", 0.2908, 0.1841, 0.4148], ["C", "2a", 0.3004, 0.7356, 0.2554], ["C", "2a", 0.3455, 0.3185, 0.0878], ["C", "2a", 0.3895, 0.1095, 0.611], ["C", "2a", 0.4419, 0.1975, 0.5201], ["C", "2a", 0.4562, 0.8387, 0.9989], ["H", "2a", 0.0631, 0.8011, 0.114], ["H", "2a", 0.08, 0.6343, 0.1243], ["H", "2a", 0.1041, 0.4328, 0.5207], ["H", "2a", 0.1454, 0.9525, 0.6552], ["H", "2a", 0.1569, 0.738, 0.3053], ["H", "2a", 0.1872, 0.3743, 0.0658], ["H", "2a", 0.2975, 0.2191, 0.0911], ["H", "2a", 0.3283, 0.2414, 0.3534], ["H", "2a", 0.4033, 0.8234, 0.2662], ["H", "2a", 0.4215, 0.7654, 0.4699], ["H", "2a", 0.4249, 0.349, 0.162], ["H", "2a", 0.445, 0.6421, 0.03], ["O", "2a", 0.3708, 0.9567, 0.0207], ["O", "2a", 0.4708, 0.6144, 0.2825], ["N", "2a", 0.3806, 0.7191, 0.0499], ["Br", "2a", 0.1288, 0.5715, 0.7427]]}}, "values": {"formation_energy_eV_per_atom": -0.217, "energy_above_hull_meV_per_atom": 217, "cohesive_energy_eV_per_atom": 4.72, "band_gap_eV": 3.86, "gap_is_direct": true, "least_direct_gap_eV": 3.86, "density_g_per_cm3": 1.72, "volume_Å3_per_atom": 9.57, "magnetic_order": "none", "covalent_groups_of_non_metals_per_formula_unit": {"C10H12BrNO2": 1}, "dimensions_of_bonding": 0, "is_polar": true, "nearest_neighbours_Å": {"H–N": 1.03, "C–H": 1.08, "C–O": 1.24, "C–C": 1.38, "C–Br": 1.9}, "neighbours": {"C1, C3, C5 and C9": "1 H at 1.08 to 1.09 Å and 2 C at 1.38 to 1.40 Å (C–C–C 120°)", "C2": "2 C at 1.38 and 1.39 Å (121° apart) and 1 Br at 1.90 Å", "C4": "2 H at 1.09 Å (108° apart), 1 N at 1.45 Å and 1 C at 1.51 Å (N–C–C 114°)", "C6": "2 H at 1.10 Å (109° apart), 1 O at 1.43 Å and 1 C at 1.51 Å (O–C–C 108°)", "C7": "3 H at 1.09 Å and 1 C at 1.50 Å", "C8": "1 O at 1.36 Å and 2 C at 1.40 Å", "C10": "1 O at 1.24 Å, 1 N at 1.34 Å (O–C–N 123°) and 1 C at 1.50 Å", "H1, H2, H3, H4, H5, H6, H7, H8, H9, H10 and H11": "1 C at 1.08 to 1.10 Å", "H12": "1 N at 1.03 Å, facing 1 O at 1.84 Å (N–H···O 173°)", "O1": "1 C at 1.24 Å", "O2": "2 C at 1.36 and 1.43 Å (117° apart)", "N": "1 H at 1.03 Å and 2 C at 1.34 and 1.45 Å (C–N–C 122°)", "Br": "1 C at 1.90 Å"}, "lowest_mixture_of_other_formulas": [{"formula": "C", "share_of_atoms": 0.346}, {"formula": "H2O", "space_group": "R-3", "share_of_atoms": 0.231, "formation_energy_eV_per_atom": -1.067, "structure_is_from": "the Materials Project"}, {"formula": "NH4Br", "space_group": "P-43m", "share_of_atoms": 0.231, "formation_energy_eV_per_atom": -0.6, "structure_is_from": "the Materials Project"}, {"formula": "CH4", "space_group": "I-43m", "share_of_atoms": 0.192, "formation_energy_eV_per_atom": -0.258, "structure_is_from": "the Materials Project"}], "energy_above_that_mixture_meV_per_atom": 217}, "measured": ["Measured at 294 K: a = 4.996 Å, b = 9.340 Å, c = 11.700 Å and β = 95.88° (Shang and Zhang, Acta Crystallographica E, 2007; COD 2213331). The relaxed volume is 8.4% smaller. In the measured cell, the relaxed fractional coordinates put every atom but H within 0.20 Å of its measured place, and every H within 0.35 Å. A measured place of H is often rough, above all where it was found with X-rays, which hardly see H and put it too near the atom that it is bonded to. One C atom's nearest O in the measured crystal lies at 1.22 Å, and in the relaxed one those two lie 1.24 Å apart. Either the calculation or the measurement may be at fault, since published coordinates are often much less sure than the cell."], "notes_on_the_results": {"notes": ["DFT reaches this structure both by itself and after a learned potential has taken the relaxation's first steps. No distortion of lower symmetry was looked for, except any that an order of spins or orbitals brings, so the crystal may be unstable against one.", "Its volume ends 8% smaller than in the measured structure from which it began. The calculation leaves out thermal and zero-point expansion.", "The strongest bonds, judged by their lengths, form separate C₁₀H₁₂O₂NBr groups, and the shortest contact between those is H–O at 1.84 Å. Between atoms other than H it is O–N at 2.86 Å.", "No moments survive from a start with parallel spins.", "The band gap is direct, at the zone-boundary point k = (0.5, 0, −0.5). The valence bands are as high at a point near k = (0.5, 0.33, 0), to within 0.01 eV. The conduction bands are as low at the zone-boundary point k = (0.5, 0, 0), to within 0.01 eV. Here k is in the reciprocal axes of the conventional cell."]}, "run_times": {"relaxation_and_ground_state": ["The learned potential PET-MAD, first guess at the structure, which DFT may not use (52 atoms): 34 s on 4 vCPUs (AMD EPYC).", "r²SCAN+rVV10 single point, 2 runs (52 atoms, spin-polarised): 14 s (16 k-points) and 16 s (20 k-points) on 16 vCPUs (AMD EPYC).", "r²SCAN+rVV10 relaxation, 5 runs (52 atoms): from 12 s (20 k-points, 2 steps) to 44 s (20 k-points, 16 steps) on 16 vCPUs (AMD EPYC), summing to 2.0 min.", "r²SCAN+rVV10 single point with band energies, 2 runs (52 atoms, 20 k-points): 17 s (bands at 39 k-points) and 34 s (bands at 63 k-points) on 16 vCPUs (AMD EPYC).", "Together these used 56 vCPU-minutes."]}}